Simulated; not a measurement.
{"property": "hyperfine couplings of a paramagnetic defect, as ESR and ENDOR would see them", "host": "zinc-blende GaAs", "formula": "GaAs", "defect": "Cu on a site of Ga next to Zn on a site of Ga", "symbol": "Cu_Ga–Zn_Ga", "charge": -1, "spin_S": "1", "method": "HSE06 in the plane-wave PAW program VASP 6.6.1 (a patched build), in a supercell at a fixed spin. The starting structure and the spin came from an earlier search over sites, shapes and spins, in r²SCAN and HSE06 in our DFT code.", "no_result": "Its calculation didn't finish. So it has no couplings here, which says nothing of the real defect's.", "run_times": ["an HSE06 relaxation and hyperfine couplings in VASP, with no result as it passed its time limit: 60,004 s on 32 vCPUs (Intel Xeon)."]}